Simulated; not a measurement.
{"formula": "Tm3Ni13B2", "space_group": "P6/mmm", "property": "altermagnetism and spin splitting", "method": {"name": "r²SCAN", "program": "our DFT code", "known_error": "Its classing of a given order agreed with a second analysis for all 137 antiferromagnets in our tests, so it is as sure as the calculated order and structure."}, "notes": ["The class leaves out the moments of the 4f electrons that are held in the core, and so holds only while those have no order of their own.", "The remaining notes are on the crystal's structure and ground state.", "Tm is calculated as trivalent, with its 4f electrons held in the core, so their moment and levels are left out. Its PAW file is pslibrary's, regenerated with an added f projector that was set by agreement with VASP."], "caution": "The crystal's structure or ground state is in some doubt; see the notes after the results.", "values": {"is_altermagnet_without_4f_moments": false, "largest_spin_moment_within_a_sphere_without_4f_moments_μB": 0.5}, "structure": {"cell": {"a": 4.86, "c": 10.778}, "sites": [["Tm", "1a", 0, 0, 0], ["Tm", "2e", 0, 0, 0.327], ["Ni", "3g", 0.5, 0, 0.5], ["Ni", "4h", "1/3", "2/3", 0.3198], ["Ni", "6i", 0.5, 0, 0.1342], ["B", "2c", "1/3", "2/3", 0]], "relaxed_in": "r²SCAN", "starting_structure": "a calculated one from the Materials Project"}, "ground_state": {"method": "r²SCAN", "program": "our DFT code", "energy_above_hull_meV_per_atom": 3, "magnetic_order_without_4f_moments": "antiferromagnetic", "kind_of_order_is_decided_in_this_method": false}, "notes_on_the_results": {"notes": ["In the calculated order, spins are parallel out to 6.82 Å, and opposed in all of the Ni2–Ni2 pairs at 6.89 Å and in none of the Ni1–Ni2 pairs at 7.28 Å. An element's sites are numbered as they come in the structure. The real crystal's pattern can be another.", "It isn't an altermagnet, since a translation takes one spin's atoms to the other's, which makes the two spins' bands the same at every k-point. None of the orders that were searched is one.", "The remaining notes are on the crystal's structure and ground state.", "The magnetic order is undecided, since the lowest states are too close to rank with confidence. DFT often gives a metal weak moments, outside its 4f shells, that the real one lacks, so this one's may not be real. In the real crystal, ordered 4f spins can induce such weak moments, and set their order."]}}